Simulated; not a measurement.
{"series": "Exchange of hydroxide, oxide or water for L, with a charge of 0, to give Cr(VI) with 1 × L, at a net charge of 0", "what_changes": "the ligand L", "about": "These values are gathered from the members' own records, and the series may have further members that aren't given here. A pair of members is compared in the methods that have both. The methods disagree on it if two put it in opposite orders, each by more than any stated margin, and it's otherwise too close to tell if one is within that margin. Signs are counted likewise. A percentage is null where the mean size is within the margin. Agreement between methods doesn't show that they're right.", "quantities": [{"quantity": "log₁₀ K of exchange, with 12 outer waters", "methods_and_checks": ["Single points in def2-TZVPD and SMD water, with any CCSD(T) in a local approximation (DLPNO) and near its basis limit, on B3LYP-D4's structures and vibrations of the lowest forms that a learned potential proposed, at 25 °C. Any CCSD(T) has ωB97M-V's outer waters. All methods share their arrangements, which scatter by about 6 kJ/mol a solute, so small differences between members may be chance. We found too few measured constants of this sort to check it. As a rough guide, this is the check of our binding constants. Against 553 binding constants that were measured, or follow from measured constants, ωB97M-V's values with 12 outer waters were 2.5 powers of ten off on average (50% of their mean size), with a mean error of +1.8.", {"for": ["L-tartrate, as C₄H₆O₆", "acetate, as C₂H₄O₂", "glycinate, as C₂H₅NO₂", "peroxide, as H₂O₂"], "about": "The local approximation can err more for a metal's oxo ions than for other species. On seven such reactions it was within 0.04 eV of canonical CCSD(T) for four, and off by 1.0, 2.2 and 2.3 powers of ten for the rest, the last being for HMnO₄'s pKa with no outer waters, which it puts at −2.0 against the canonical −4.3 (about 50% off)."}], "members": [{"member": "L-tartrate, as C₄H₆O₆", "note": "[CrO₂(OH)₂] + C₄H₆O₆ ⇌ [CrO₂(C₄H₅O₆)(OH)] + H₂O. Its record lists a doubt.", "ωB97M-V": 1.8, "PBE0-D3(BJ)": 1.3, "r²SCAN-D4": 2.0}, {"member": "acetate, as C₂H₄O₂", "note": "[CrO₂(OH)₂] + C₂H₄O₂ ⇌ [CrO₃(C₂H₄O₂)] + H₂O. Its record lists a doubt.", "ωB97M-V": -7.3, "PBE0-D3(BJ)": -9.5, "r²SCAN-D4": -10.0}, {"member": "citrate, as C₆H₈O₇", "note": "[CrO₂(OH)₂] + C₆H₈O₇ ⇌ [CrO₂(C₆H₇O₇)(OH)] + H₂O. Its record lists a doubt.", "PBE0-D3(BJ)": -3.0, "r²SCAN-D4": -3.2}, {"member": "glycinate, as C₂H₅NO₂", "note": "[CrO₂(OH)₂] + C₂H₅NO₂ ⇌ [CrO₃(C₂H₅NO₂)] + H₂O. Its record lists a doubt.", "ωB97M-V": 5.1, "PBE0-D3(BJ)": 4.8, "r²SCAN-D4": 3.6}, {"member": "malonate, as C₃H₄O₄", "note": "[CrO₂(OH)₂] + C₃H₄O₄ ⇌ [CrO₂(C₃H₃O₄)(OH)(H₂O)]. Its record lists a doubt.", "ωB97M-V": -6.5, "PBE0-D3(BJ)": -9.3, "r²SCAN-D4": -6.1}, {"member": "oxalate, as C₂H₂O₄", "note": "[CrO₂(OH)₂] + C₂H₂O₄ ⇌ [CrO₂(C₂O₄)(H₂O)₂]. Its record lists a doubt.", "ωB97M-V": -4.0, "PBE0-D3(BJ)": -6.6, "r²SCAN-D4": -4.4}, {"member": "peroxide, as H₂O₂", "note": "[CrO₂(OH)₂] + H₂O₂ ⇌ [CrO₂(O₂)(H₂O)] + H₂O. Its record lists a doubt.", "ωB97M-V": 6.4, "PBE0-D3(BJ)": 7.0, "r²SCAN-D4": 7.1, "CCSD(T)": 10.6}]}, {"quantity": "log₁₀ K of exchange, with no outer waters", "methods_and_checks": ["Single points in def2-TZVPD and SMD water, with any CCSD(T) in a local approximation (DLPNO) and near its basis limit, on B3LYP-D4's structures and vibrations of the lowest forms that a learned potential proposed, at 25 °C. Each species' form was chosen by ωB97M-V, allowing for outer waters, and so needn't be its lowest without them, or in another method. We found too few measured constants of this sort to check it. As a rough guide, this is the check of our binding constants. Against 553 binding constants that were measured, or follow from measured constants, ωB97M-V's values with no outer waters were 9.3 powers of ten off on average (185% of their mean size), with a mean error of +9.3.", {"for": ["L-tartrate, as C₄H₆O₆", "acetate, as C₂H₄O₂", "fluoride, as HF", "glycinate, as C₂H₅NO₂", "malonate, as C₃H₄O₄", "oxalate, as C₂H₂O₄", "peroxide, as H₂O₂", "phosphate, as H₃PO₄", "silicate, as H₄SiO₄"], "about": "The local approximation can err more for a metal's oxo ions than for other species. On seven such reactions it was within 0.04 eV of canonical CCSD(T) for four, and off by 1.0, 2.2 and 2.3 powers of ten for the rest, the last being for HMnO₄'s pKa with no outer waters, which it puts at −2.0 against the canonical −4.3 (about 50% off)."}], "members": [{"member": "L-tartrate, as C₄H₆O₆", "note": "[CrO₂(OH)₂] + C₄H₆O₆ ⇌ [CrO₂(C₄H₅O₆)(OH)] + H₂O. Its record lists a doubt.", "ωB97M-V": -1.7, "PBE0-D3(BJ)": -1.6, "r²SCAN-D4": -0.9, "LC-ωPBE-D3(BJ)": -1.4, "CCSD(T)": -0.6}, {"member": "acetate, as C₂H₄O₂", "note": "[CrO₂(OH)₂] + C₂H₄O₂ ⇌ [CrO₃(C₂H₄O₂)] + H₂O. Its record lists a doubt.", "ωB97M-V": -3.8, "PBE0-D3(BJ)": -3.8, "r²SCAN-D4": -4.2, "LC-ωPBE-D3(BJ)": -3.8}, {"member": "citrate, as C₆H₈O₇", "note": "[CrO₂(OH)₂] + C₆H₈O₇ ⇌ [CrO₂(C₆H₇O₇)(OH)] + H₂O. Its record lists a doubt.", "ωB97M-V": -3.5, "PBE0-D3(BJ)": -2.7, "r²SCAN-D4": -2.2, "LC-ωPBE-D3(BJ)": -2.5}, {"member": "fluoride, as HF", "note": "[CrO₂(OH)₂] + HF ⇌ [CrO₂F(OH)] + H₂O. Its record lists a doubt.", "ωB97M-V": 1.5, "PBE0-D3(BJ)": 1.0, "r²SCAN-D4": 1.6, "LC-ωPBE-D3(BJ)": 2.1, "CCSD(T)": 1.0}, {"member": "glycinate, as C₂H₅NO₂", "note": "[CrO₂(OH)₂] + C₂H₅NO₂ ⇌ [CrO₃(C₂H₅NO₂)] + H₂O. Its record lists a doubt.", "ωB97M-V": 2.8, "PBE0-D3(BJ)": 3.3, "LC-ωPBE-D3(BJ)": 3.0}, {"member": "malonate, as C₃H₄O₄", "note": "[CrO₂(OH)₂] + C₃H₄O₄ ⇌ [CrO₂(C₃H₃O₄)(OH)] + H₂O. Its record lists a doubt.", "ωB97M-V": -4.8, "PBE0-D3(BJ)": -4.8, "r²SCAN-D4": -4.7, "LC-ωPBE-D3(BJ)": -4.7}, {"member": "oxalate, as C₂H₂O₄", "note": "[CrO₂(OH)₂] + C₂H₂O₄ ⇌ [CrO₂(C₂O₄)(H₂O)] + H₂O. Its record lists a doubt.", "ωB97M-V": -4.8, "PBE0-D3(BJ)": -5.2, "r²SCAN-D4": -3.8, "LC-ωPBE-D3(BJ)": -4.4}, {"member": "peroxide, as H₂O₂", "note": "[CrO₂(OH)₂] + H₂O₂ ⇌ [CrO₂(O₂)(H₂O)] + H₂O. Its record lists a doubt.", "ωB97M-V": 2.4, "PBE0-D3(BJ)": 1.8, "r²SCAN-D4": 3.0, "LC-ωPBE-D3(BJ)": 2.5, "CCSD(T)": 6.7}, {"member": "phosphate, as H₃PO₄", "note": "[CrO₂(OH)₂] + H₃PO₄ ⇌ [CrO₃(H₃PO₄)] + H₂O. Its record lists a doubt.", "ωB97M-V": -1.3, "PBE0-D3(BJ)": -1.4, "r²SCAN-D4": -2.3, "LC-ωPBE-D3(BJ)": -0.7}, {"member": "silicate, as H₄SiO₄", "note": "[CrO₂(OH)₂] + H₄SiO₄ ⇌ [CrO₂(H₃SiO₄)(OH)] + H₂O. Its record lists a doubt.", "ωB97M-V": -1.2, "PBE0-D3(BJ)": -0.9, "r²SCAN-D4": -1.1, "LC-ωPBE-D3(BJ)": -0.7, "CCSD(T)": -0.3}]}, {"quantity": "the product's shortest bond from the centre to that ligand, in Å", "methods_and_checks": ["B3LYP-D4 in C-PCM water, with no outer waters. Each species' form was chosen by ωB97M-V, allowing for outer waters, and so needn't be its lowest without them, or in another method."], "members": [{"member": "L-tartrate, as C₄H₆O₆", "note": "In [CrO₂(C₄H₅O₆)(OH)].", "B3LYP-D4": 1.745}, {"member": "acetate, as C₂H₄O₂", "note": "In [CrO₃(C₂H₄O₂)].", "B3LYP-D4": 1.901}, {"member": "citrate, as C₆H₈O₇", "note": "In [CrO₂(C₆H₇O₇)(OH)].", "B3LYP-D4": 1.737}, {"member": "fluoride, as HF", "note": "In [CrO₂F(OH)].", "B3LYP-D4": 1.74}, {"member": "glycinate, as C₂H₅NO₂", "note": "In [CrO₃(C₂H₅NO₂)].", "B3LYP-D4": 1.838}, {"member": "malonate, as C₃H₄O₄", "note": "In [CrO₂(C₃H₃O₄)(OH)].", "B3LYP-D4": 1.793}, {"member": "oxalate, as C₂H₂O₄", "note": "In [CrO₂(C₂O₄)(H₂O)].", "B3LYP-D4": 1.878}, {"member": "peroxide, as H₂O₂", "note": "In [CrO₂(O₂)(H₂O)].", "B3LYP-D4": 1.793}, {"member": "phosphate, as H₃PO₄", "note": "In [CrO₃(H₃PO₄)].", "B3LYP-D4": 1.877}, {"member": "silicate, as H₄SiO₄", "note": "In [CrO₂(H₃SiO₄)(OH)].", "B3LYP-D4": 1.737}]}]}